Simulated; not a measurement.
{"formula": "Pt3In", "space_group": "Pm-3m", "property": "Bader charges", "method": {"name": "r²SCAN, with Bader's analysis of the density", "program": "our DFT code", "known_error": "In our tests on over 100 crystals, our DFT code's and VASP's mean charges of an element differed by 0.01 e in the median, and by about 0.3 e at most, in perchlorates, where our DFT code's match a calculation with all the electrons."}, "notes": ["A Bader charge is not an oxidation state: in a salt it's usually smaller, and in an alloy it also counts how the atoms share the space.", "Our own script averages the atoms' charges, and gives any maximum of the density on a bond between two like atoms of a non-metal or metalloid to those atoms.", "Electrons between the atoms, as in an electride, count as an atom's unless the density has a maximum there.", "The values leave out spin–orbit coupling."], "caution": "The crystal's structure or ground state is in some doubt; see the notes after the results.", "structure": {"cell": {"a": 4.014}, "sites": [["Pt", "3c", 0, 0.5, 0.5], ["In", "1a", 0, 0, 0]], "relaxed_in": "r²SCAN", "starting_structure": "a measured one from the Crystallography Open Database"}, "values": {"mean_charges_e": {"Pt": -0.38, "In": 1.15}, "mean_basin_volumes_Å3": {"Pt": 17.3, "In": 12.7}}, "ground_state": {"method": "r²SCAN", "program": "our DFT code", "energy_above_hull_meV_per_atom": 0, "magnetic_order": "none"}, "notes_on_the_results": {"notes": ["The remaining notes are on the crystal's structure and ground state.", "Learned potentials relaxed some other structures of this formula and put them higher, and DFT didn't calculate them, so one may still be lower."]}, "run_times": {"this_property": ["Our DFT code, r²SCAN single point with Bader charges (4 atoms, 3,456 k-points): 15 s on 4 vCPUs (Intel Xeon)."]}}